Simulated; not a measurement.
{"formula": "RbCo2RhCl8", "space_group": "R-3", "property": "Bader charges", "method": {"name": "r²SCAN+U+rVV10 (U = 2.3 eV on Co), with Bader's analysis of the density", "program": "our DFT code", "known_error": "In our tests on over 100 crystals, our DFT code's and VASP's mean charges of an element differed by 0.01 e in the median, and by about 0.3 e at most, in perchlorates, where our DFT code's match a calculation with all the electrons."}, "notes": ["Sites are numbered by element in the order of the structure's list, and are given only where an element's atoms differ by 0.05 e or more.", "A Bader charge is not an oxidation state: in a salt it's usually smaller, and in an alloy it also counts how the atoms share the space.", "Our own script averages the atoms' charges, and gives any maximum of the density on a bond between two like atoms of a non-metal or metalloid to those atoms.", "The remaining notes are on the crystal's structure and ground state.", "In our tests on five chlorides and bromides, the gap in r²SCAN with a U was up to 1.5 eV too narrow.", "r²SCAN+U+rVV10 can choose the wrong magnetic order, or give one to a crystal that really has none."], "caution": "The crystal's structure or ground state is in some doubt; see the notes after the results.", "values": {"mean_charges_e": {"Rb": 0.89, "Co": 1.22, "Rh": 1.03, "Cl": -0.54}, "charges_of_unlike_sites_e": {"Cl1": -0.66, "Cl2": -0.51}, "mean_basin_volumes_Å3": {"Rb": 28.5, "Co": 12.7, "Rh": 13.2, "Cl": 27.2}}, "structure": {"cell": {"a": 6.092, "c": 26.595}, "sites": [["Rb", "3a", 0, 0, 0], ["Co", "6c", 0, 0, 0.2403], ["Rh", "3b", 0, 0, 0.5], ["Cl", "6c", 0, 0, 0.3233], ["Cl", "18f", 0.0279, 0.3264, 0.5513]], "relaxed_in": "r²SCAN+U+rVV10 (U = 2.3 eV on Co)", "starting_structure": "a calculated one from the Alexandria database"}, "ground_state": {"method": "r²SCAN+U+rVV10", "program": "our DFT code", "energy_above_hull_meV_per_atom": 71, "magnetic_order": "ferromagnetic", "kind_of_order_is_decided_in_this_method": false}, "notes_on_the_results": {"notes": ["The remaining notes are on the crystal's structure and ground state.", "The magnetic order is undecided, since the lowest states are too close to rank with confidence."]}, "run_times": {"this_property": ["Our DFT code, r²SCAN+U+rVV10 single point with Bader charges (12 atoms, 200 k-points, spin-polarised): 33 s on 16 vCPUs (Intel Xeon)."]}}